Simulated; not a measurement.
{"formula": "Y10RuAl3", "space_group": "P6_3/mmc", "property": "electric field gradients and quadrupole couplings", "method": {"name": "r²SCAN", "program": "dft", "known_error": "In our tests on 74 crystals, 83 quadrupole couplings of various elements lay typically 10% from the measured ones, and within 25% four times in five, though small ones can be far off."}, "notes": ["The gradients are for atoms at rest. Vzz is the tensor's principal value of largest size. A coupling is the size of eQVzz/h, for the isotope's tabulated quadrupole moment Q (Stone, IAEA, INDC(NDS)-0833, 2021). A site's number counts its element's sites in the structure's order."], "caution": "Some of these results are doubtful; see the notes after them.", "values": {"sites": {"Y1": {"Vzz_1e21_V_per_m2": -3.86, "asymmetry": 0.0}, "Y2": {"Vzz_1e21_V_per_m2": 1.53, "asymmetry": 0.18}, "Y3": {"Vzz_1e21_V_per_m2": -5.09, "asymmetry": 0.18}, "Ru": {"Vzz_1e21_V_per_m2": 10.9, "asymmetry": 0.0, "isotope": "101Ru", "quadrupole_coupling_size_MHz": 121, "highest_NQR_line_MHz": 36.2}, "Al": {"Vzz_1e21_V_per_m2": -1.43, "asymmetry": 0.73, "Vzz_axis": "along c", "isotope": "27Al", "quadrupole_coupling_size_MHz": 5.07, "highest_NQR_line_MHz": 1.4}}}, "structure": {"cell": {"a": 9.61, "c": 9.619}, "sites": [["Y", "2a", 0, 0, 0], ["Y", "6h", 0.5406, 0.0812, 0.25], ["Y", "12k", 0.2081, 0.4162, 0.0604], ["Ru", "2c", "1/3", "2/3", 0.25], ["Al", "6h", 0.8873, 0.7746, 0.25]], "relaxed_in": "r²SCAN", "starting_structure": "a measured one from the Crystallography Open Database"}, "ground_state": {"method": "r²SCAN", "program": "dft", "energy_above_hull_meV_per_atom": 0, "magnetic_order": "none"}, "notes_on_the_results": {"notes": ["By Löwdin's projections, Al's p orbital along the axis of Vzz holds 0.94 electrons, and the two across it 0.81 each on average. These counts move charge from anions to cations, so they compare only between sites with like neighbours, and to about 0.03 electron. In our tests an imbalance of under 0.2 electron followed the gradient poorly.", "At Y1, Y2, Y3 and Ru, a coarser mesh of k-points may change the gradient by up to a quarter, or by 0.04 × 10²¹ V/m² where it is small."]}, "run_times": {"this_property": ["r²SCAN single point with electric field gradients, 2 runs (28 atoms): 15 s (5×5×5 k-mesh) and 19 s (6×6×6 k-mesh) on 16 vCPUs (AMD EPYC).", "r²SCAN single point (28 atoms, 5×5×5 k-mesh): 20 s on 16 vCPUs (AMD EPYC).", "Together these used 14 vCPU-minutes."]}}